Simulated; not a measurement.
{"conductor": "RuAl (CsCl type)", "boundary": "Σ5 (310)[001] symmetric tilt boundary", "disorientation_deg": 36.9, "guest": "Ti in place of Ru", "series": ["The resistance that guests add to the Σ5 (310)[001] symmetric tilt boundary of RuAl (CsCl type)", "The resistance that Ti adds to conductors' grain boundaries"], "method": "Landauer transmission at zero bias between two semi-infinite perfect crystals, from plane-wave PAW DFT in our DFT code, in r²SCAN, PBEsol and LAK (the meta-GGA of Lebeda, Aschebrock and Kümmel), all on one structure. The junction's potential comes from a slab of 102 atoms, with about 15 Å or more of each crystal, k-points that span 38 Å or more, a Gaussian smearing of 0.1 eV and no search for lower electronic states. Each crystal's potential comes from a bulk run of its own. The plane waves fade out smoothly around 450 eV in r²SCAN, 360 eV in PBEsol and 570 eV in LAK. The conductance per area, G, is averaged over the electrons' energies at 300 K, with the atoms at rest, and is summed over 627 inequivalent k-points in r²SCAN, which the program refined. With G₁ and G₂ the perfect crystals' ballistic conductances, the specific resistance is 1/G − (1/G₁ + 1/G₂)/2, a formula that takes the arriving electrons' directions to be randomised. 1 fΩ m² is 10⁻¹⁵ Ω m². Those sizes and methods are of the cell with 3.55 guests per nm². The clean boundary has the same cutoffs, in its own repeat.", "structure_found_by": "The clean boundary is flat, ordered and at 0 K. 759 trials on interatomic potentials, ranked by the learned potential PET-MAD, proposed its forms, at the crystal's own composition. r²SCAN relaxed the best in a periodic bicrystal, whose boundaries are about 13 Å apart, and this is the lowest that ended soundly, or the simplest that ties with it. It was then set between two perfect crystals at r²SCAN's lattice, which were held at the offset of that bicrystal's grains, and r²SCAN relaxed the 18 Å between them again, in a slab with about 7 Å or more of each. At 1.18 guests per nm², a learned potential proposed the guest's sites, r²SCAN relaxed 5 of them, and the lowest sound one was taken. Each denser cell starts from that site in a smaller repeat, with no new search, so it needn't be the lowest form at its coverage, and whether it would form wasn't calculated. Every cell was relaxed as a bicrystal with guests at one of its two boundaries, whose grains could part and slide, and then between perfect crystals as the clean one was. The guests are an ordered array, and not a random one. The dilute guest had no moment over 0.1 μB, so no cell has spin.", "tests": "On 15 ordered grain boundaries in 11 conductors, 25 Å of each crystal in the slab changed the resistance by at most 0.5%. Relaxing a region about 10 Å thicker around each of those boundaries changed its resistance by at most 2%. As a second code, SIESTA with TBtrans repeated 200 of our smaller ordered boundaries in PBEsol, on the same structures and by the same formula. Of those, 95 had a guest, and 183 were drawn at random. It gave no result on 2 more. Our DFT code's whole resistance differed from SIESTA's by a median 1.3%, and by at most 20%. In seven null tests, in which the guest was the host's own atom in a shaken supercell, the resistance came within 1.5% of the clean boundary's, and our margin for a real change is twice that. Without the refined run, what the guests add in the main method moved by a median 0.2% of the clean boundary's resistance, and by at most 3%, in 51 cells of 19 cases. A null test at copper's coherent twin was then 3.6% off, so without that run the margin is 7% at a boundary that reflects under a tenth.", "lab_check": "We found no usable measurement of what a known amount of an impurity adds to a boundary's resistance. On elemental metals' clean boundaries this method missed its lab check, as in earlier studies, since real polycrystals resisted up to several times as much.", "the_dilute_site": {"about": "In r²SCAN, PBEsol and RPBE, on r²SCAN's structures, scaled to each method's lattice, at a fixed length and at 0 K. A negative energy favours the boundary over the guest's lowest such site in the bulk. In 20 tests, twice the area moved such an energy by about 0.04 eV on average (3 to 6% of the mean size), and by 0.2 eV at most. The lab check above isn't of these energies.", "sort": "in place of Ru", "distance_from_the_boundary's_plane_A": 0.06, "segregation_energy_eV": {"r²SCAN": -1.5, "PBEsol": -1.55, "RPBE": -1.42}}, "by_coverage": [{"guests_per_nm2": 1.18, "guests'_spacing_along_their_rows_and_between_those_A": [8.9, 9.5], "doubts": ["Some of these results are doubtful; see the notes after them."], "results": {"r²SCAN": {"specific_resistance_fOhm_m2": 2.4, "conductance_per_fOhm_m2": 0.316, "perfect_crystal's_ballistic_conductance_per_fOhm_m2": 1.31, "percent_of_channels_reflected": 75.8, "program's_estimate_of_the_k_sum's_error_in_the_conductance_percent": 0.6}, "PBEsol": {"specific_resistance_fOhm_m2": 2.26, "conductance_per_fOhm_m2": 0.3313, "perfect_crystal's_ballistic_conductance_per_fOhm_m2": 1.31, "percent_of_channels_reflected": 74.7, "program's_estimate_of_the_k_sum's_error_in_the_conductance_percent": 0.8}, "LAK": {"specific_resistance_fOhm_m2": 2.58, "conductance_per_fOhm_m2": 0.2986, "perfect_crystal's_ballistic_conductance_per_fOhm_m2": 1.3, "percent_of_channels_reflected": 77.0, "program's_estimate_of_the_k_sum's_error_in_the_conductance_percent": 0.5}}, "clean_boundary's_specific_resistance_fOhm_m2": {"r²SCAN": 2.39, "PBEsol": 2.24, "LAK": 2.57}, "added_resistance_fOhm_m2": {"r²SCAN": 0.01, "PBEsol": 0.01, "LAK": 0.01}, "added_as_percent_of_the_clean": {"r²SCAN": 0, "PBEsol": 0, "LAK": 0}, "agreement": "The change is within our margin of 3% in every method.", "in_r²SCAN": {"guest's_neighbours_within_1.25_times_its_shortest_bonds_A": {"Ru": [2.42, 2.42, 2.7, 2.7], "Al": [2.58, 2.73, 2.76, 2.92]}, "widening_over_the_clean_boundary_A": 0.03, "grains'_slide_from_the_start_A": 0.0, "largest_change_in_a_distance_under_3.5_A_from_the_start_A": 0.03, "guest's_Bader_charge_e": 1.34}, "notes_on_the_results": {"doubts": ["In r²SCAN and PBEsol and LAK this cell or the clean one lacks the second, refined self-consistent run, so their difference is less sure.", "In the transmission's longer slab r²SCAN leaves a force of 0.12 eV/Å on a relaxed atom."]}}, {"guests_per_nm2": 3.55, "guests'_spacing_along_their_rows_and_between_those_A": [3.0, 9.4], "doubts": ["Some of these results are doubtful; see the notes after them."], "results": {"r²SCAN": {"specific_resistance_fOhm_m2": 2.7, "conductance_per_fOhm_m2": 0.2889, "perfect_crystal's_ballistic_conductance_per_fOhm_m2": 1.31, "percent_of_channels_reflected": 77.9, "program's_estimate_of_the_k_sum's_error_in_the_conductance_percent": 0.8}, "PBEsol": {"specific_resistance_fOhm_m2": 2.58, "conductance_per_fOhm_m2": 0.2994, "perfect_crystal's_ballistic_conductance_per_fOhm_m2": 1.31, "percent_of_channels_reflected": 77.2, "program's_estimate_of_the_k_sum's_error_in_the_conductance_percent": 0.9}, "LAK": {"specific_resistance_fOhm_m2": 2.89, "conductance_per_fOhm_m2": 0.2737, "perfect_crystal's_ballistic_conductance_per_fOhm_m2": 1.3, "percent_of_channels_reflected": 79.0, "program's_estimate_of_the_k_sum's_error_in_the_conductance_percent": 0.9}}, "clean_boundary's_specific_resistance_fOhm_m2": {"r²SCAN": 2.39, "PBEsol": 2.24, "LAK": 2.57}, "added_resistance_fOhm_m2": {"r²SCAN": 0.3, "PBEsol": 0.33, "LAK": 0.32}, "added_as_percent_of_the_clean": {"r²SCAN": 13, "PBEsol": 15, "LAK": 12}, "agreement": "All 3 methods with a value have it raise the resistance, by 12% to 15%.", "in_r²SCAN": {"guest's_neighbours_within_1.25_times_its_shortest_bonds_A": {"Ru": [2.44, 2.44, 2.7, 2.7], "Al": [2.66, 2.68, 2.82, 2.94], "Ti": [2.98, 2.98]}, "widening_over_the_clean_boundary_A": 0.1, "grains'_slide_from_the_start_A": 0.17, "largest_change_in_a_distance_under_3.5_A_from_the_start_A": 0.26, "guest's_Bader_charge_e": "left out, as the program doubted its basins"}, "notes_on_the_results": {"doubts": ["In r²SCAN and PBEsol and LAK this cell or the clean one lacks the second, refined self-consistent run, so their difference is less sure.", "In the transmission's longer slab r²SCAN leaves a force of 0.11 eV/Å on a relaxed atom."]}}], "the_boundary": {"about": "In r²SCAN, for the clean boundary in the periodic bicrystal. A bond joins unlike atoms within 3.23 Å. An atom is disturbed if its neighbours lie, as a root mean square, over a tenth of the shortest bond from their places in either grain.", "lattice_constants_A": [2.983, 2.983, 2.983], "energy_J_m2": 1.424, "excess_volume_A3_per_A2": 0.25, "repeat's_area_A2": 28.1, "the_boundary's_plane_is": "no mirror or glide plane", "disturbed_atoms_per_nm2": 42.6, "net_bonds_missing_per_nm2": 21.3, "shortest_distances_A": {"bicrystal": {"Al–Al": 2.65, "Al–Ru": 2.41, "Ru–Ru": 2.57}, "bulk": {"Al–Al": 2.98, "Al–Ru": 2.58, "Ru–Ru": 2.98}}}, "structure_at_3.55_guests_per_nm2": {"guest's_place_among_the_atoms_between_counted_from_0": 19, "repeat_in_the_plane_A": [[2.983, 0.0, 0.0], [0.0, 9.4332, 0.0]], "lower_crystal": {"fills_the_heights_below_A": 3.127, "vectors_A": [[2.983, 0.0, 0.0], [0.0, 9.4332, 0.0], [0.0, -2.83, 0.9433]], "atoms_A": [["Ru", -1.49, 6.701, 4.542], ["Al", 0.001, 5.758, 6.429]]}, "atoms_between_A": [["Al", 0.001, 4.807, 3.602], ["Ru", 1.493, 0.095, 3.596], ["Al", 0.001, 1.981, 4.542], ["Ru", 1.493, 6.704, 4.521], ["Al", 0.001, 8.582, 5.499], ["Ru", 1.493, 3.863, 5.495], ["Al", 0.001, 5.786, 6.385], ["Ru", 1.493, 1.041, 6.432], ["Al", 0.001, 2.891, 7.392], ["Ru", 1.493, 7.636, 7.391], ["Ru", 1.493, 4.832, 8.248], ["Al", 0.001, 0.109, 8.301], ["Al", 0.001, 6.604, 9.291], ["Ru", 1.493, 1.985, 9.374], ["Al", 0.001, 3.937, 9.982], ["Ru", 1.493, 8.471, 10.184], ["Al", 0.001, 0.81, 11.029], ["Ru", 1.493, 5.473, 11.436], ["Al", 0.001, 7.637, 11.919], ["Ti", 0.002, 3.02, 12.505], ["Ru", 1.493, 0.86, 13.133], ["Al", 0.001, 5.643, 13.532], ["Ru", 1.493, 3.781, 14.283], ["Al", 0.001, 8.588, 14.498], ["Al", 0.001, 1.855, 15.204], ["Ru", 1.493, 6.662, 15.25], ["Ru", 1.493, 0.074, 16.239], ["Al", 0.001, 4.797, 16.272], ["Ru", 1.493, 2.883, 17.091], ["Al", 0.001, 7.607, 17.17], ["Al", 0.001, 1.033, 18.115], ["Ru", 1.493, 5.732, 18.126], ["Al", 0.001, 3.826, 19.015], ["Ru", 1.493, 8.567, 19.044], ["Al", 0.001, 6.678, 19.997], ["Ru", 1.493, 1.962, 19.993], ["Al", 0.002, 0.071, 20.929], ["Ru", 1.493, 4.78, 20.93]], "upper_crystal": {"fills_the_heights_above_A": 21.401, "vectors_A": [[-2.983, 0.0, 0.0], [0.0, -9.4332, 0.0], [0.0, 2.83, 0.9433]], "atoms_A": [["Ru", 1.493, 2.901, 17.156], ["Al", 0.002, 3.844, 19.043]]}}, "run_times": ["r²SCAN relaxation between two leads, in our DFT code (66 atoms): 15 s on one H200.", "r²SCAN relaxation of a bicrystal and its third vector, in our DFT code (156 atoms): 190 s on 32 vCPUs (AMD EPYC).", "r²SCAN relaxation of a bicrystal and its third vector, in our DFT code (156 atoms): 15 s on one H200.", "r²SCAN relaxation between two leads, in our DFT code, 2 runs (66 to 198 atoms): 174 to 426 s each on 32 vCPUs (AMD EPYC 9755).", "r²SCAN transmission in our DFT code, 3 runs (102 to 306 atoms): 42 to 275 s each on one H100.", "PBEsol transmission in our DFT code, 2 runs (102 to 306 atoms): 76 to 235 s each on one H100.", "LAK transmission in our DFT code, 2 runs (102 to 306 atoms): 69 to 307 s each on one H100.", "PBEsol transmission in our DFT code (102 atoms): 696 s on 32 vCPUs (Intel Xeon).", "LAK transmission in our DFT code (102 atoms): 1,128 s on 32 vCPUs (Intel Xeon).", "r²SCAN relaxation of a bicrystal and its third vector, in our DFT code, 2 runs (52 atoms): 48 to 159 s each on 16 vCPUs (AMD EPYC, Intel Xeon)."]}